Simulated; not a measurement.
{"formula": "Pb4VO5(BO3)", "space_group": "P2_1/c", "property": "spin–orbit splittings at the band edges", "method": {"name": "r²SCAN with spin–orbit coupling", "program": "dft", "known_error": "In our tests on 11 semiconductors with no atom heavier than tellurium, r²SCAN's split-off energies were typically 5% under the measured ones (in Carrier and Wei, arXiv:cond-mat/0403409), while its gaps are usually too narrow, and its spin splittings have had only one test against measurement (Sakano et al., arXiv:1205.3005)."}, "notes": ["The bands, and so the gap, were made self-consistent with spin–orbit coupling, with no atom moved.", "The crystal has an inversion, which with time reversal keeps every level twofold, so no band's spins are split.", "Coordinates of k are in the reciprocal axes of the conventional cell.", "The remaining notes are on the crystal's structure and ground state.", "In our tests on thirteen oxides of pentavalent V, the gap in r²SCAN was from 13% narrower than the measured one to 30% wider, and more often wider.", "With spin–orbit coupling a gap in r²SCAN is usually too narrow, so it needn't be nearer the real one than the gap without."], "caution": "The crystal's structure or ground state is in some doubt; see the notes after the results.", "structure": {"cell": {"a": 10.442, "b": 7.143, "c": 12.964, "beta": 113.03}, "sites": [["Pb", "4e", 0.0433, 0.1908, 0.4229], ["Pb", "4e", 0.2555, 0.0103, 0.798], ["Pb", "4e", 0.2639, 0.5142, 0.7685], ["Pb", "4e", 0.3558, 0.7297, 0.0669], ["V", "4e", 0.3965, 0.2453, 0.1003], ["B", "4e", 0.037, 0.7378, 0.3584], ["O", "4e", 0.0251, 0.1285, 0.5982], ["O", "4e", 0.036, 0.0952, 0.2106], ["O", "4e", 0.1783, 0.7496, 0.8831], ["O", "4e", 0.2045, 0.7122, 0.1653], ["O", "4e", 0.2834, 0.0612, 0.0856], ["O", "4e", 0.3145, 0.0995, 0.4943], ["O", "4e", 0.429, 0.1406, 0.7229], ["O", "4e", 0.4492, 0.6707, 0.4046]], "relaxed_in": "r²SCAN", "starting_structure": "a calculated one from the Materials Project"}, "values": {"r²SCAN_gap_without_the_coupling_eV": 3.18, "r²SCAN_gap_with_the_coupling_eV": 3.06, "valence_top_at": "near k = (0.5, 0.25, 0)", "conduction_bottom_at": "Γ", "valence_spin_splitting_meV": 0, "valence_spin_splitting_coefficient_α_eV_Å": 0, "conduction_spin_splitting_meV": 0, "conduction_spin_splitting_coefficient_α_eV_Å": 0}, "ground_state": {"method": "r²SCAN", "program": "dft", "energy_above_hull_meV_per_atom": 0, "magnetic_order": "none"}, "notes_on_the_results": {"notes": ["Without the coupling, neither edge is a threefold level that lies clear of the other bands, so no split-off energy is given.", "The remaining notes are on the crystal's structure and ground state.", "The ground state's band edges weren't searched for again with spin–orbit coupling, so its gap with that may be too wide."]}, "run_times": {"this_property": ["r²SCAN+SOC single point with band energies (56 atoms, 12 k-points, with a search for the band edges over many further k-points): 50 s on 16 vCPUs (AMD EPYC)."]}}